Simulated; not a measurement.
{"formula": "CaGa4Al2", "space_group": "Cmcm", "property": "relaxed structure and formation energy", "method": {"name": "r²SCAN", "program": "dft", "known_error": "On alloys and other crystals with few anions or none in our tests, it missed measured formation enthalpies by 0.05 eV per atom and volumes by 1.5% on average. Its competing phases and elements may have used any of our builds. Put on one zero, their energies agreed within 0.13 meV per atom in nine of ten, but about one magnetic run in fifty ended in another state."}, "notes": ["The hull is built from a list of measured and predicted phases of these elements, in the same method. Most of those were relaxed by a learned potential and then loosely by DFT, which in a few left the potential's cell as it was.", "The states at the Fermi level are averaged over about 0.1 eV.", "A label such as Ga1 counts that element's sites, in the structure's order.", "The formation energy is relative to fcc Ca, α-Ga and fcc Al.", "Our list of phases has no other structure of this formula, so none was compared."], "structure": {"cell": {"a": 15.575, "b": 5.919, "c": 6.028}, "sites": [["Ca", "4c", 0, 0.2455, 0.25], ["Ga", "8e", 0.1662, 0, 0], ["Ga", "8g", 0.0785, 0.744, 0.25], ["Al", "8e", 0.3257, 0, 0]], "relaxed_in": "r²SCAN", "before_relaxation": {"source": "a calculated one from the Alexandria database", "space_group": "C2/c", "cell": {"a": 15.783, "b": 6.028, "c": 5.982, "beta": 91.38}, "sites": [["Ca", "4e", 0, 0.2502, 0.25], ["Ga", "8f", 0.0783, 0.2483, 0.757], ["Ga", "8f", 0.1704, 0.4712, 0.0513], ["Al", "8f", 0.1731, 0.0068, 0.5133]]}}, "values": {"formation_energy_eV_per_atom": -0.257, "energy_above_hull_meV_per_atom": 44, "cohesive_energy_eV_per_atom": 3.2, "band_gap_eV": 0.0, "states_at_fermi_level_per_eV_per_atom": 0.3, "unenhanced_sommerfeld_coefficient_mJ_per_K2_per_mol_of_atoms": 0.7, "density_g_per_cm3": 4.46, "volume_Å3_per_atom": 19.85, "magnetic_order": "none", "dimensions_of_bonding": 3, "is_polar": false, "nearest_neighbours_Å": {"Ga–Ga": 2.45, "Ga–Al": 2.48, "Ca–Ga": 3.19}, "neighbours": {"Ca": "12 Ga at 3.19 to 3.33 Å and 4 Al at 3.45 Å", "Ga1": "3 Al (1 at 2.48 and 2 at 2.96 Å), 4 Ga (2 at 2.54 and 2 at 3.01 Å) and 2 Ca at 3.33 Å", "Ga2": "3 Ga (1 at 2.45 and 2 at 2.54 Å), 2 Al at 2.57 Å and 4 Ca (1 at 3.19, 1 at 3.21 and 2 at 3.25 Å)", "Al": "5 Ga (1 at 2.48, 2 at 2.57 and 2 at 2.96 Å), 2 Al at 3.01 Å and 2 Ca at 3.45 Å"}, "lowest_mixture_of_other_formulas": [{"formula": "CaGa4", "space_group": "I4/mmm", "share_of_atoms": 0.714, "formation_energy_eV_per_atom": -0.422, "structure_is_from": "the Materials Project"}, {"formula": "Al", "share_of_atoms": 0.286}], "energy_above_that_mixture_meV_per_atom": 44}, "notes_on_the_results": {"notes": ["DFT reaches this structure both by itself and after a learned potential has taken the relaxation's first steps. No distortion of lower symmetry was looked for, except any that an order of spins or orbitals brings, so the crystal may be unstable against one.", "The crystal's relaxation began in space group C2/c with 14 atoms in the primitive cell, and ended within 0.03 Å of the higher symmetry of space group Cmcm.", "No moments survive from a start with parallel spins.", "Its electrons could fill whole bands, but these overlap the next by at least 1.50 eV."]}, "run_times": {"relaxation_and_ground_state": ["The learned potential PET-MAD, first guess at the structure, which DFT may not use (14 atoms): 11 s on 4 vCPUs (AMD EPYC).", "r²SCAN single point, 4 runs (14 atoms): from 11 s (120 k-points, light settings) to 25 s (120 k-points, spin-polarised, light settings) on 4 vCPUs (AMD EPYC), summing to 68 s.", "r²SCAN single point (14 atoms, 320 k-points): 10 s on 16 vCPUs (AMD EPYC).", "r²SCAN relaxation, 3 runs (14 atoms): from 10 s (60 k-points, 7 steps) to 23 s (160 k-points, 10 steps) on 16 vCPUs (AMD EPYC), summing to 51 s.", "r²SCAN single point with band energies (14 atoms, 160 k-points, bands at 166 k-points): 17 s on 16 vCPUs (AMD EPYC).", "Together these used 26 vCPU-minutes."]}}